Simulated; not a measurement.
{"property": "core-level binding energies and their shifts (XPS)", "surface": "bare Cu(111)", "species": "Sn(NMe2)4 (tetrakis(dimethylamido)tin), after a reaction on the surface. It is split into C6H18N3Sn (bonded to the surface's Cu) and C2H6N (bonded to the surface's Cu). Within the adsorbate 1 Sn–N bond opened.", "structure_from": "r²SCAN+rVV10 in our DFT code relaxed it, after a search with a learned potential. That search was for the whole adsorbate and met this product on the way, so other products may lie lower, and the barrier to it wasn't calculated. In that functional it lies at -3.11 eV from the clean slab and the free adsorbate.", "series": ["Core levels of the products of the adsorption of compounds of Sn on bare Cu(111), changing the ligands", "Core levels of the products of the adsorption of the compounds M(NMe2)4 on bare Cu(111), changing the central atom M", "Core levels of the products of the adsorption of Sn(NMe2)4 on the close-packed faces of bare metals, changing the metal", "Core levels of the products of the adsorption of Sn(NMe2)4 on the metals, nitrides and oxides that meet in selective deposition, changing the surface"], "slab": "The slab was cut from the bulk crystal, with 4 atomic layers. The lowest 2 are held at the bulk's places. Its pattern was then repeated in a wider cell. Here its cell has 108 Cu, Sn, 8 C, 4 N and 24 H in all, on 1.48 nm², which makes 0.67 of the added species per nm².", "definition": "A binding energy is the energy that takes one electron out of that atom's core shell, with the other electrons relaxed and the nuclei held, as in the main line of an X-ray photoelectron spectrum (XPS). It counts from the Fermi level. For a shift from a gas, the clean face's work function is added. A shift is this line less the other, so that a positive one is a higher binding energy. Its initial-state part is the change in the depth of the shell's Kohn–Sham level without a hole, and its final-state part is the rest, which is negative where the hole is better screened. Satellites, multiplets and vibrations are left out.", "method": "Plane-wave PAW DFT in VASP 6.6.1, in r²SCAN, RPBE and PBEsol, all on that one structure, with a cutoff of 450 eV, real-space projectors, Gaussian smearing of 0.15 eV, a shifted 3×3 mesh, and the Coulomb kernel cut off across the vacuum. The PAW files are Cu, Sn_d, C, N_GW and H. Each energy is the difference of two self-consistent total energies, with and without the hole (ΔSCF). The hole is spherical and has no spin, and the rest of the core is frozen. The runs have no spin. The electron goes to the Fermi level. Our own classical correction, for a charge and its mirror image with the calculated dipole, takes out the repulsion of the hole's periodic images. Charges are Bader's, from critic2, and count the hole's own. They're only a rough guide to a shift, since a hole makes its atom's basin swell, and the border between two atoms of one element moves easily. So a species' gain of Bader electrons overstates what the hole draws from the slab, most of all where its atom is bonded to the surface. A bond here is a distance within about 0.4 Å of the sum of two covalent radii.", "scale": "The calculation gives only differences, so each functional is made to match one measured line of each element, which no shift depends on: Sn 3d5/2 at 484.9 eV from the Fermi level in white tin (as given by the X-Ray Data Booklet); N 1s at 405.52 eV in NH3 gas (as given by Jana and Herbert, 2023); C 1s at 290.84 eV in CH4 gas (as given by Wang and Chong, 2025); Cu 2p3/2 at 932.7 eV from the Fermi level in copper (as given by the X-Ray Data Booklet).", "known_errors": "Our lab check was on faces of metals, clean and with atoms or small molecules. r²SCAN missed 19 measured shifts of the substrate's own top atoms by 0.07 eV on average, or 20% of their mean size (RPBE by 0.06 eV and PBEsol by 0.06 eV), and by 0.1 at most, and had the right sign in 15 of the 15 of 0.2 eV or more. It missed 34 binding energies by 0.20 eV on average, or 0.05% (RPBE by 0.26 eV and PBEsol by 0.27 eV), and by 0.7 at most. In a change of those from one species or surface to another it missed by 0.29 eV, or 23% of the changes' mean size. That met our own marks. It had no case like this one, with such a species on this sort of substrate, so these values' errors may be larger. The scale of Sn is set in a metallic crystal, and carries over to other materials less well. On such scales r²SCAN's binding energies of gases were off from measurements by -0.1 to +0.1 eV for Sn, -1.2 to -0.3 eV for Ti, -1.1 to -0.3 eV for Cr, +0.3 to +0.4 eV for Fe and +0.2 to +0.9 eV for Co (at most 0.3%), and no other element was tested. A distance between such a line and another element's has that error too, and shifts between like compounds should be surer. On the molecules by which we chose the PAW files, r²SCAN's shifts differed on average from those of all-electron PySCF, whose whole core relaxes, by 0.03 eV for Sn (1%; 5 molecules; 0.17 eV in the final-state part alone), 0.04 eV for N (1%; 8 molecules; 0.02 eV in the final-state part alone), 0.05 eV for C (1%; 10 molecules; 0.03 eV in the final-state part alone) and 0.09 eV for Cu (16%; 3 molecules; 0.10 eV in the final-state part alone). In tests on Al, Cu or Ru, a line moved by 0.02 eV on average and 0.07 at most with the holes twice as far apart, at the same coverage (6 holes, in PBEsol); by 0.01 eV on average and 0.02 at most with a finer k-mesh (6 holes, in PBEsol); by 0.04 eV on average and 0.14 at most with a cutoff of 600 eV and exact projectors (6 holes, in r²SCAN). At the top of a tall species the holes' distance moved one by 0.11 eV. No thicker slab of a metal was tested. No shift of a surface species from a free molecule was checked against measurements, and such a one also has the error of the face's vacuum level. The lines are for this coverage, and include the field of the species in the other cells. In three PBEsol tests outside metals, a quarter of the coverage moved a line by 0.14 to 0.37 eV, or 14 to 27% of the species' change to the vacuum level. A line also depends on its structure: bonds 0.02 Å shorter moved one molecule's Hf 4f by 0.22 eV.", "substrate": {"about": "Its own lines are of a hole in a supercell of 64 atoms of the bulk crystal, at the slab's calculated lattice. The scales' crystals have lattices of their own, so even a pure metal's line can differ a little from the one that sets its scale.", "binding_energy_eV": {"Cu 2p3/2": {"r²SCAN": 932.8, "RPBE": 932.81, "PBEsol": 932.81}}, "clean_face's_work_function_eV": {"r²SCAN": 4.85, "RPBE": 4.61, "PBEsol": 4.92}, "work_function_with_the_species_in_r²SCAN_eV": 4.04}, "lines": [{"line": "Sn 3d5/2", "atom": "Sn1", "which_is": "Sn in C6H18N3Sn, bonded to 3 N, and to 3 Cu of the surface", "atoms_like_it_with_itself": 1, "bond_lengths_ang": {"N": [2.05, 2.09, 2.22], "surface Cu": [2.61, 2.68, 2.92]}, "height_over_the_clean_face's_outermost_heavy_atom_ang": 2.3, "binding_energy_eV": {"r²SCAN": 485.43, "RPBE": 485.39, "PBEsol": 485.32}, "shifts": [{"from": "free Sn(NMe2)4's Sn bonded to 4 N", "eV": {"r²SCAN": -1.2, "RPBE": -1.33, "PBEsol": -1.09}, "initial-state_part_in_r²SCAN_eV": 1.15, "final-state_part_in_r²SCAN_eV": -2.35}], "in_r²SCAN": {"bader_charge_without_and_with_the_hole_e": [1.45, 1.52], "species'_gain_of_bader_electrons_with_the_hole": 0.83, "correction_for_the_hole's_images_already_included_eV": -0.01}}, {"line": "N 1s", "atom": "N2", "which_is": "N in C2H6N, bonded to 2 C, and to 2 Cu of the surface", "atoms_like_it_with_itself": 1, "bond_lengths_ang": {"C": [1.46, 1.46], "surface Cu": [2.0, 2.02]}, "height_over_the_clean_face's_outermost_heavy_atom_ang": 1.7, "binding_energy_eV": {"r²SCAN": 397.61, "RPBE": 397.7, "PBEsol": 397.85}, "shifts": [{"from": "free Sn(NMe2)4's N bonded to 2 C and Sn", "eV": {"r²SCAN": -0.92, "RPBE": -1.01, "PBEsol": -0.77}, "initial-state_part_in_r²SCAN_eV": 1.64, "final-state_part_in_r²SCAN_eV": -2.56}], "in_r²SCAN": {"bader_charge_without_and_with_the_hole_e": [-1.14, -1.15], "species'_gain_of_bader_electrons_with_the_hole": 0.63, "correction_for_the_hole's_images_already_included_eV": -0.01}}, {"line": "C 1s", "atom": "C3", "which_is": "C in C2H6N, bonded to 3 H and N", "atoms_like_it_with_itself": 2, "bond_lengths_ang": {"H": [1.1, 1.1, 1.1], "N": [1.46]}, "height_over_the_clean_face's_outermost_heavy_atom_ang": 2.6, "binding_energy_eV": {"r²SCAN": 284.95, "RPBE": 284.96, "PBEsol": 284.92}, "shifts": [{"from": "free Sn(NMe2)4's C bonded to 3 H and N", "eV": {"r²SCAN": -1.16, "RPBE": -1.31, "PBEsol": -1.1}, "initial-state_part_in_r²SCAN_eV": 1.14, "final-state_part_in_r²SCAN_eV": -2.3}], "in_r²SCAN": {"bader_charge_without_and_with_the_hole_e": [0.42, -0.75], "species'_gain_of_bader_electrons_with_the_hole": 0.54, "correction_for_the_hole's_images_already_included_eV": -0.02}}, {"line": "N 1s", "atom": "N4", "which_is": "N in C6H18N3Sn, bonded to 2 C and Sn, and to Cu of the surface", "atoms_like_it_with_itself": 1, "bond_lengths_ang": {"C": [1.47, 1.47], "Sn": [2.22], "surface Cu": [2.09]}, "height_over_the_clean_face's_outermost_heavy_atom_ang": 2.3, "binding_energy_eV": {"r²SCAN": 397.9, "RPBE": 397.96, "PBEsol": 398.08}, "shifts": [{"from": "free Sn(NMe2)4's N bonded to 2 C and Sn", "eV": {"r²SCAN": -0.63, "RPBE": -0.75, "PBEsol": -0.54}, "initial-state_part_in_r²SCAN_eV": 1.72, "final-state_part_in_r²SCAN_eV": -2.35}], "in_r²SCAN": {"bader_charge_without_and_with_the_hole_e": [-1.19, -1.17], "species'_gain_of_bader_electrons_with_the_hole": 0.61, "correction_for_the_hole's_images_already_included_eV": -0.02}}, {"line": "N 1s", "atom": "N5", "which_is": "N in C6H18N3Sn, bonded to 2 C and Sn", "atoms_like_it_with_itself": 2, "bond_lengths_ang": {"C": [1.44, 1.45], "Sn": [2.05]}, "height_over_the_clean_face's_outermost_heavy_atom_ang": 3.6, "binding_energy_eV": {"r²SCAN": 397.48, "RPBE": 397.52, "PBEsol": 397.64}, "shifts": [{"from": "free Sn(NMe2)4's N bonded to 2 C and Sn", "eV": {"r²SCAN": -1.05, "RPBE": -1.19, "PBEsol": -0.98}, "initial-state_part_in_r²SCAN_eV": 0.8, "final-state_part_in_r²SCAN_eV": -1.85}], "in_r²SCAN": {"bader_charge_without_and_with_the_hole_e": [-1.28, -1.18], "species'_gain_of_bader_electrons_with_the_hole": 0.62, "range_of_the_like_atoms'_initial-state_shifts_from_this_one_eV": [0.0, 0.23], "correction_for_the_hole's_images_already_included_eV": -0.06}}, {"line": "C 1s", "atom": "C6", "which_is": "C in C6H18N3Sn, bonded to 3 H and N", "atoms_like_it_with_itself": 6, "bond_lengths_ang": {"H": [1.1, 1.1, 1.1], "N": [1.44]}, "height_over_the_clean_face's_outermost_heavy_atom_ang": 3.3, "binding_energy_eV": {"r²SCAN": 284.95, "RPBE": 284.97, "PBEsol": 284.9}, "shifts": [{"from": "free Sn(NMe2)4's C bonded to 3 H and N", "eV": {"r²SCAN": -1.16, "RPBE": -1.31, "PBEsol": -1.12}, "initial-state_part_in_r²SCAN_eV": 0.8, "final-state_part_in_r²SCAN_eV": -1.96}], "in_r²SCAN": {"bader_charge_without_and_with_the_hole_e": [0.37, -0.75], "species'_gain_of_bader_electrons_with_the_hole": 0.5, "range_of_the_like_atoms'_initial-state_shifts_from_this_one_eV": [-0.05, 0.32], "correction_for_the_hole's_images_already_included_eV": -0.05}}, {"line": "Cu 2p3/2", "atom": "Cu7", "which_is": "surface Cu bonded to 9 Cu, and to N of the species", "atoms_like_it_with_itself": 3, "bond_lengths_ang": {"Cu": "2.52 to 2.62", "species N": [2.02]}, "height_over_the_clean_face's_outermost_heavy_atom_ang": 0.2, "binding_energy_eV": {"r²SCAN": 932.46, "RPBE": 932.48, "PBEsol": 932.48}, "shifts": [{"from": "the substrate's own line", "eV": {"r²SCAN": -0.34, "RPBE": -0.33, "PBEsol": -0.33}, "initial-state_part_in_r²SCAN_eV": -0.22, "final-state_part_in_r²SCAN_eV": -0.12}], "in_r²SCAN": {"bader_charge_without_and_with_the_hole_e": [0.18, 0.67], "range_of_the_like_atoms'_initial-state_shifts_from_this_one_eV": [-0.02, 0.05], "correction_for_the_hole's_images_already_included_eV": 0.0}}, {"line": "Cu 2p3/2", "atom": "Cu8", "which_is": "surface Cu bonded to 9 Cu, and to Sn of the species", "atoms_like_it_with_itself": 3, "bond_lengths_ang": {"Cu": "2.47 to 2.58", "species Sn": [2.68]}, "height_over_the_clean_face's_outermost_heavy_atom_ang": 0.0, "binding_energy_eV": {"r²SCAN": 932.85, "RPBE": 932.85, "PBEsol": 932.84}, "shifts": [{"from": "the substrate's own line", "eV": {"r²SCAN": 0.05, "RPBE": 0.04, "PBEsol": 0.03}, "initial-state_part_in_r²SCAN_eV": -0.04, "final-state_part_in_r²SCAN_eV": 0.09}], "in_r²SCAN": {"bader_charge_without_and_with_the_hole_e": [-0.08, 0.42], "range_of_the_like_atoms'_initial-state_shifts_from_this_one_eV": [-0.17, 0.09], "correction_for_the_hole's_images_already_included_eV": 0.0}}], "agreement_of_the_functionals": {"shifts_whose_sign_they_agree_on": 7, "shifts_whose_sign_they_disagree_on": 0, "other_shifts_within_0.1_eV_of_zero_in_one_or_more": 1, "their_mean_span": "0.17 eV, or 20% of the shifts' mean size"}, "clean_face's_top_atoms'_binding_energies_in_r²SCAN_eV": ["Cu bonded to 9 Cu, 0.0 Å deep: 932.48", "Cu bonded to 12 Cu, 2.0 Å deep: 932.77"], "structure": {"about": "In Å, with z along the outward normal. The atoms with lines are numbered, and the rest of the species and the slab's nearest atoms follow.", "cell_ang": [[13.081, 0.0, 0.0], [-6.541, 11.329, 0.0], [0.0, 0.0, 22.0]], "atoms": ["Sn1 0.00 0.00 0.00", "N2 1.36 -6.86 -0.53", "C3 1.99 -5.88 0.36", "N4 2.21 0.18 0.06", "N5 -0.69 1.35 1.38", "C6 -1.10 2.69 1.06", "Cu7 0.25 -6.18 -2.08", "Cu8 0.20 1.39 -2.29", "C -0.28 1.21 2.76", "H 0.05 0.19 2.96", "H -1.13 1.42 3.43", "H 0.53 1.90 3.04", "H -1.50 2.75 0.04", "H -0.29 3.43 1.14", "H -1.91 3.01 1.74", "C 2.58 1.46 0.68", "C 2.96 -0.88 0.74", "H 1.98 2.28 0.26", "H 3.63 1.69 0.50", "H 2.41 1.44 1.76", "H 2.68 -0.97 1.80", "H 2.79 -1.84 0.24", "H 4.04 -0.68 0.68", "C 0.79 -7.89 0.34", "H 0.04 -7.47 1.01", "H 0.29 -8.69 -0.24", "H 1.57 -8.37 0.94", "H 1.26 -5.49 1.08", "H 2.39 -5.02 -0.20", "H 2.82 -6.33 0.92", "C 0.12 -2.94 0.94", "N -0.45 -1.65 1.21", "C -1.89 -1.76 1.39", "H 1.20 -2.91 0.90", "H -0.25 -3.40 -0.02", "H -0.18 -3.64 1.73", "H -2.33 -0.79 1.59", "H -2.11 -2.43 2.23", "H -2.40 -2.19 0.50", "Cu 2.43 -7.45 -2.11", "Cu 0.22 -8.77 -2.32", "Cu 2.44 0.13 -2.01", "Cu 2.47 -4.86 -2.32", "Cu 0.24 -3.65 -2.25", "Cu -1.95 2.64 -2.25", "Cu -0.48 2.63 -4.30", "Cu 1.70 1.35 -4.25", "Cu -1.92 0.10 -2.19", "Cu -0.49 0.12 -4.34", "Cu 0.25 3.90 -2.26", "Cu -1.94 -4.94 -2.24", "Cu -1.95 -7.44 -2.27", "Cu 2.42 2.66 -2.28", "Cu 0.21 -1.16 -2.33", "Cu -0.46 -4.96 -4.24", "Cu 1.69 -6.19 -4.25", "Cu -0.47 -7.43 -4.27", "Cu 2.43 -2.40 -2.29", "Cu -1.96 -2.43 -2.25", "Cu -1.93 -9.96 -2.28", "Cu 4.63 -1.16 -2.26", "Cu -4.10 1.34 -2.27", "Cu -1.91 5.16 -2.27"]}, "run_times": ["the ground state of a slab in VASP, in PBEsol and then RPBE and then r²SCAN (145 atoms): 8,636 s on 16 vCPUs (AMD EPYC).", "a core hole of a slab in VASP, in PBEsol and then RPBE and then r²SCAN, 8 runs (145 atoms): 4,336 to 10,118 s each on 16 vCPUs (AMD EPYC, Intel Xeon)."]}